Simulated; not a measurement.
{"formula": "C6H14ClEuN10O7", "space_group": "P-1", "property": "magnetic ordering temperature, exchange couplings and magnons", "method": {"name": "r²SCAN+U (U = 5.4 eV on Eu) linear response, with a classical Monte Carlo", "program": "The DFT code and UppASD 6.0.2", "known_error": "Our tests had too few crystals with such spins to give its error."}, "notes": ["These values belong to the calculated collinear order, which may well not be the real one, and another order would have others.", "The spins are turned slightly, with all the electrons free to relax, and the energy is mapped on E = −Σ J e·e over pairs of unit vectors, so a positive J favours parallel spins.", "The response is on a k-mesh of 36 points, with 792 empty bands and a smearing of 0.05 eV.", "The Curie–Weiss temperature is much rougher than an ordering temperature, and can have the wrong sign where couplings compete.", "With the same couplings, quantum spins S would have mean-field and Curie–Weiss temperatures (S + 1)/S times as large as these classical ones.", "The model leaves out the spins' dipolar energy, which matters where they order at a few kelvin.", "With a U the couplings and magnons may still be too strong. Classical spins order too low, which can hide that in the temperature.", "The remaining notes are on the crystal's structure and ground state.", "r²SCAN puts Eu's filled 4f levels too high, which narrows the gap of a compound of divalent Eu or closes it, and its volume can be 5% too small. It also binds trivalent Eu too weakly, by about 0.6 eV for each Eu atom beyond its usual error, in our test against measurement.", "Beside the open 4f shell of trivalent Ce, Eu or Yb, the gap in r²SCAN+rVV10 usually opens at the 4f levels, and was 4 to 8 times too narrow in our tests on five oxides.", "r²SCAN+rVV10 can choose the wrong magnetic order, or give one to a crystal that really has none."], "caution": "Some of these results are doubtful; see the notes after them.", "values": {"neel_temperature_K": null}, "structure": {"cell": {"a": 9.077, "b": 10.039, "c": 9.875, "alpha": 61.51, "beta": 76.56, "gamma": 86.47}, "sites": [["Eu", "2i", 0.1516, 0.1177, 0.0344], ["C", "2i", 0.0841, 0.2303, 0.722], ["C", "2i", 0.1074, 0.2738, 0.5478], ["C", "2i", 0.2273, 0.84, 0.9235], ["C", "2i", 0.2486, 0.5204, 0.8998], ["C", "2i", 0.3604, 0.7467, 0.8997], ["C", "2i", 0.3652, 0.4093, 0.4256], ["O", "2i", 0.0011, 0.1128, 0.8217], ["O", "2i", 0.0604, 0.1096, 0.2926], ["O", "2i", 0.0968, 0.7913, 0.9402], ["O", "2i", 0.1535, 0.3067, 0.76], ["O", "2i", 0.2635, 0.9602, 0.9203], ["O", "2i", 0.3168, 0.9446, 0.2087], ["O", "2i", 0.4185, 0.1938, 0.9], ["N", "2i", 0.1663, 0.5463, 0.3874], ["N", "2i", 0.2161, 0.5877, 0.7559], ["N", "2i", 0.2125, 0.4033, 0.4485], ["N", "2i", 0.2293, 0.3731, 0.0046], ["N", "2i", 0.2876, 0.3556, 0.1263], ["N", "2i", 0.287, 0.6335, 0.3298], ["N", "2i", 0.3167, 0.5895, 0.9591], ["N", "2i", 0.3383, 0.483, 0.1019], ["N", "2i", 0.4132, 0.5551, 0.3508], ["N", "2i", 0.4495, 0.2884, 0.4741], ["H", "2i", -0.0005, 0.2993, 0.5132], ["H", "2i", 0.0459, 0.9195, 0.6512], ["H", "2i", 0.1228, 0.0698, 0.3705], ["H", "2i", 0.1518, 0.1773, 0.5319], ["H", "2i", 0.1615, 0.5179, 0.7333], ["H", "2i", 0.1873, 0.6973, 0.7126], ["H", "2i", 0.321, 0.9533, 0.3024], ["H", "2i", 0.2944, 0.8348, 0.2494], ["H", "2i", 0.4125, 0.7985, 0.7729], ["H", "2i", 0.4517, 0.292, 0.8046], ["H", "2i", 0.4445, 0.7509, 0.9605], ["H", "2i", 0.4077, 0.1867, 0.4964], ["H", "2i", 0.4717, 0.1178, 0.8763], ["H", "2i", 0.437, 0.6904, 0.5681], ["Cl", "2i", 0.2802, 0.9624, 0.5211]], "relaxed_in": "r²SCAN+rVV10", "starting_structure": "a measured one from the Crystallography Open Database"}, "ground_state": {"method": "r²SCAN+rVV10", "program": "dft", "energy_above_hull_meV_per_atom": 187, "magnetic_order": "antiferromagnetic"}, "notes_on_the_results": {"notes": ["None of the figures below is given as a value, since its Eu has the moment of the trivalent ion, whose real orbital moment cancels its spin, so that the real crystal may lack the model's spins on Eu.", "In this calculation it is an insulator. Its spins are Eu 6.00 μB, with what they induce around them.", "The chief couplings in meV, each with the first atom's number of such neighbours and how their spins lie: Eu–Eu −0.09 (1 at 4.10 Å, opposed).", "All of one atom's couplings add up to: Eu +0.09 meV. In such a sum each counts as positive where it favours this order. The model fades them out between 7 and 14 Å, and each sum is of the faded ones, though the chief couplings are given whole. In the model, parallel spins lie 0.09 meV per spin above this order, with the structure held.", "Cooled in UppASD, the model ends in a spiral or canted state, under 0.01 meV per spin below this order. That gain is 0.9% of the cooled state's energy. In that state the Eu–Eu pairs at 7.76 Å that are opposed in this order have a mean cosine of +0.99, and the Eu–Eu pairs at 8.12 Å that are opposed in this order have a mean cosine of +0.99.", "In a classical Monte Carlo (UppASD) it is disordered even at a twenty-fifth of the 0.35 K of mean field, so no ordering temperature or magnons are given. Its couplings of over a twentieth of the strongest join the spins only into small groups. The Curie–Weiss temperature is −0.34 K for these classical spins.", "In our tests this response put near neighbours' couplings up to about 4 meV too far in favour of the order that it started from. With couplings as weak as these, that can decide whether the order is stable, and raise its temperature and its magnons' energies and speeds.", "The remaining notes are on the crystal's structure and ground state.", "Its volume ends 6% smaller than in the measured structure from which it began. The calculation leaves out thermal and zero-point expansion.", "Its Eu has a moment of about 6 μB, which marks it as trivalent, or nearly so. The real trivalent ion has no moment in its ground state, since its orbital moment, which is left out here, cancels its spin. r²SCAN+rVV10 also puts its one empty majority-spin 4f level at or just above the Fermi level, which closes any real gap or makes it far too narrow."]}, "run_times": {"this_property": ["r²SCAN+U single point (78 atoms, 3×3×3 k-mesh, spin-polarised, light settings): 65 s on 16 vCPUs (AMD EPYC).", "r²SCAN+U single point with exchange couplings, with its SCF unconverged (78 atoms, 36 k-points, spin-polarised): 12 min on 32 vCPUs (Intel Xeon).", "r²SCAN+U single point with exchange couplings (78 atoms, 36 k-points, spin-polarised): 51 min on 32 vCPUs (Intel Xeon).", "UppASD, classical Heisenberg Monte Carlo temperature scan with the model's ground state (2 spins and 33 couplings per cell, supercells of some thousands of spins): 16 s on 16 vCPUs (AMD EPYC).", "Together these used 34 vCPU-hours."]}}